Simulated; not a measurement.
{"material": "amorphous Zr₀.₆Al₀.₄O₁.₈ on monolayer MoS₂", "family": "amorphous insulators on monolayer channels", "design": {"channel": "MoS2", "host": "Zr", "guest": "Al", "share": 0.4, "nitrogen": 0}, "what": "one periodic stack of amorphous Zr₀.₆Al₀.₄O₁.₈ and monolayer MoS₂, with two interfaces", "formula": "Al16Mo12Zr24H8O76S24", "method": "A stack is periodic, with one perfect trigonal prismatic sheet of 12 formula units between the two faces of a film of the insulator. The film was melted and quenched alone by the learned potential PET-MAD, with every mass set to 25 u, and four hydrogens on each face, which extra anions balance (two H₂O in an oxide). Restraints kept it within 21 Å, the anions apart, and each hydrogen on an anion near its face. That potential, with D3's dispersion, laid the sheet on the film and set the stack's height. Then r²SCAN+rVV10 relaxed its atoms for up to about eight steps at Γ, and r²SCAN at one other k-point lined up the sheet and the film's middle by the potentials at their atoms. The insulator's edges are medians over 6 cells of the glass alone, which PET-MAD quenched and r²SCAN relaxed. They are from PBE0 with 1/ε∞ of exact exchange, in one snapshot of PET-MAD's zero-point and 300 K vibrations. The sheet is cut from the 2H crystal, as r²SCAN+rVV10 relaxes that. Its edges are the free sheet's in HSE06, each moved as spin–orbit coupling moves r²SCAN's. The code is our DFT code, but for the crystal, the spin–orbit shifts and the glass's ε∞, which are VASP's.", "check_against_measurements": {"summary": "This method failed its check, against 20 barriers for holes by photoemission on MoS₂ and WS₂ of one or more layers. A change of insulator was 1.31 eV off (root mean square), where 0.5 was allowed and predicting no change gives 1.28. The values were 1.0 eV off, and the worst, one each of TiO₂ and ZnO, 2.5 eV. Three changes of channel on silica were 0.95 eV off, against 0.57. Six conduction edges by internal photoemission were from 0.4 eV too low to 1.4 eV too high. These figures are from before hydrogen was tethered to the anions in the melt. The channel's gap, which the barrier for electrons subtracts, is unchecked, as are the density, the permittivity and the bonds.", "properties": {}}, "caveats": ["The barriers rest on the dipoles of the film's faces, which the potential and the assumed amount of hydrogen set, and the standard errors leave that out. The potential feels no long-range field, and nothing keeps a film unpolarised. So a stack's barriers are for the film's middle, between faces whose own can differ by 2 eV. An insulator that is grown on a sheet may meet it quite differently, and its screening of the sheet's gap isn't included.", "A stack has a gap if r²SCAN gives it over 0.3 eV at its one k-point. The others are averaged in, and the mean is unsound if they are the majority.", "By our own rule, a cell is partly crystallised if its cations' strongest Bragg peak is over half a perfect crystal's. Glassy ones have 0.15 to 0.4 of it, and some lie between.", "The hybrid's gaps of these glasses can miss those of real films by about 2 eV either way. Silica's is 9.9 eV against a measured 8.9 (Afanas'ev and Stesmans, 2000).", "The quick quench leaves defects in some films, such as molecules of water, or silicon with under four anions."], "against_photoemission": "This very pair wasn't compared. In the check's ZrO₂ on monolayer MoS₂, the barrier for holes is 1.51 eV below one group's measured value. In the check's ZrO₂ on multilayer MoS₂, the barrier for holes is 0.23 eV above one group's measured value. Those two groups' measurements conflict by about 1.7 eV, once the calculated change with thickness is allowed for. This design may miss by another amount.", "this_stack": {"electron_barrier_ev": 1.919, "hole_barrier_ev": 2.072, "r2scan_gap_at_one_k_point_ev": 2.095}, "mean_of_all_stacks": {"electron_barrier_ev": 2.16, "hole_barrier_ev": 1.831, "percent_with_a_gap": 100.0}, "partly_crystallised": false, "strongest_bragg_peak_of_the_cations": 0.185, "closest_pair_across_without_hydrogen": {"atoms": "S–O", "angstrom": 2.89}, "hydrogens_on_no_anion": 0, "oxygens_with_two_or_more_hydrogens": 0, "quench_ps": 15.0, "structure_from_learned_potential": {"lattice_angstrom": [[11.0, 0.0, 0.0], [-5.5, 9.526, 0.0], [0.0, 0.0, 25.093]], "sites_fractional": [["Mo", 0.1513, 0.6669, 0.0615], ["S", 0.8199, 0.3349, 0.9989], ["S", 0.8176, 0.334, 0.1231], ["Mo", 0.3198, 0.0012, 0.0614], ["S", 0.985, 0.6668, 0.9992], ["S", 0.9829, 0.6653, 0.1225], ["Mo", 0.1514, 0.1681, 0.0618], ["S", 0.8174, 0.8328, 0.9996], ["S", 0.8183, 0.8345, 0.1238], ["Mo", 0.3177, 0.4998, 0.0621], ["S", 0.9855, 0.1681, 0.9995], ["S", 0.9843, 0.1674, 0.1236], ["Mo", 0.4834, 0.8327, 0.0607], ["S", 0.1516, 0.4999, 0.9999], ["S", 0.1509, 0.501, 0.1237], ["Mo", 0.4853, 0.3336, 0.0619], ["S", 0.1515, 0.0009, 0.9998], ["S", 0.1514, 0.0002, 0.1223], ["Mo", 0.6513, 0.6667, 0.062], ["S", 0.318, 0.3338, 0.0001], ["S", 0.3184, 0.3334, 0.1241], ["Mo", 0.8193, 0.0009, 0.061], ["S", 0.4842, 0.6655, 0.9998], ["S", 0.4845, 0.6679, 0.1236], ["Mo", 0.6521, 0.1699, 0.0602], ["S", 0.3176, 0.8336, 0.9991], ["S", 0.3188, 0.8346, 0.1232], ["Mo", 0.8178, 0.4995, 0.061], ["S", 0.4848, 0.1685, 0.9991], ["S", 0.4863, 0.1675, 0.1233], ["Mo", 0.9837, 0.8324, 0.0614], ["S", 0.6516, 0.5006, 0.0001], ["S", 0.6523, 0.5006, 0.1238], ["Mo", 0.9844, 0.3338, 0.0616], ["S", 0.6517, 0.0006, 0.9989], ["S", 0.6507, 0.0024, 0.1203], ["Al", 0.1171, 0.6542, 0.7008], ["Al", 0.4081, 0.2212, 0.2776], ["O", 0.9621, 0.0201, 0.567], ["O", 0.7898, 0.3357, 0.415], ["O", 0.4021, 0.844, 0.3154], ["O", 0.3422, 0.4677, 0.3955], ["O", 0.5908, 0.874, 0.6441], ["O", 0.5216, 0.2562, 0.8148], ["O", 0.3192, 0.1074, 0.2259], ["Zr", 0.3385, 0.0712, 0.4732], ["O", 0.2645, 0.6879, 0.6556], ["O", 0.2199, 0.9252, 0.8309], ["O", 0.3295, 0.4598, 0.6684], ["Zr", 0.561, 0.9859, 0.5815], ["O", 0.5109, 0.2583, 0.6919], ["Zr", 0.6875, 0.5261, 0.3084], ["O", 0.2677, 0.2294, 0.3146], ["O", 0.0468, 0.4882, 0.5986], ["O", 0.8935, 0.9209, 0.3521], ["Zr", 0.8154, 0.8928, 0.2736], ["Zr", 0.0618, 0.6239, 0.5326], ["O", 0.8171, 0.1461, 0.3029], ["Zr", 0.7899, 0.9546, 0.5121], ["O", 0.886, 0.8441, 0.4933], ["O", 0.6153, 0.5989, 0.4728], ["O", 0.4105, 0.7464, 0.429], ["O", 0.6283, 0.6336, 0.6827], ["O", 0.419, 0.4248, 0.7556], ["O", 0.2455, 0.0914, 0.7412], ["O", 0.1775, 0.9437, 0.3099], ["Zr", 0.636, 0.2479, 0.7548], ["O", 0.5591, 0.8209, 0.5249], ["O", 0.8613, 0.4, 0.5281], ["O", 0.9555, 0.2258, 0.6438], ["Al", 0.0543, 0.1684, 0.6067], ["O", 0.5102, 0.1547, 0.315], ["O", 0.5044, 0.4825, 0.8851], ["O", 0.2916, 0.9539, 0.4014], ["Zr", 0.8191, 0.0608, 0.3836], ["O", 0.6519, 0.8844, 0.3329], ["O", 0.9576, 0.651, 0.6903], ["O", 0.045, 0.1772, 0.3766], ["Zr", 0.7276, 0.2335, 0.4865], ["O", 0.1377, 0.1323, 0.659], ["O", 0.6588, 0.9328, 0.2355], ["Zr", 0.5539, 0.4488, 0.815], ["Al", 0.6064, 0.2308, 0.3811], ["O", 0.4793, 0.0266, 0.7507], ["O", 0.5479, 0.2108, 0.4507], ["Zr", 0.2528, 0.5326, 0.6048], ["O", 0.7788, 0.299, 0.6793], ["O", 0.2279, 0.8156, 0.4875], ["O", 0.4298, 0.5307, 0.5651], ["O", 0.6157, 0.6347, 0.3653], ["Al", 0.9219, 0.3285, 0.2948], ["Zr", 0.4272, 0.8548, 0.7001], ["O", 0.799, 0.2401, 0.7808], ["Zr", 0.3334, 0.2726, 0.6923], ["O", 0.8549, 0.8705, 0.6851], ["Zr", 0.4724, 0.4108, 0.4305], ["Al", 0.7007, 0.7934, 0.6445], ["Al", 0.3868, 0.7985, 0.492], ["O", 0.7623, 0.6993, 0.2626], ["O", 0.8334, 0.4269, 0.3035], ["O", 0.7165, 0.4715, 0.7617], ["O", 0.7668, 0.1084, 0.5609], ["Zr", 0.4729, 0.7047, 0.3635], ["O", 0.0003, 0.6103, 0.4549], ["Zr", 0.8099, 0.7569, 0.4169], ["O", 0.334, 0.5658, 0.3043], ["O", 0.0764, 0.4912, 0.7277], ["Zr", 0.8119, 0.6662, 0.7275], ["Zr", 0.1978, 0.3601, 0.3382], ["Al", 0.1338, 0.784, 0.4279], ["O", 0.1969, 0.0343, 0.527], ["Al", 0.3015, 0.9772, 0.7695], ["Al", 0.1527, 0.97, 0.2403], ["O", 0.1377, 0.7005, 0.3667], ["O", 0.2904, 0.1848, 0.4188], ["O", 0.6396, 0.0844, 0.3791], ["O", 0.0169, 0.7525, 0.5654], ["O", 0.7176, 0.7669, 0.5772], ["O", 0.0364, 0.871, 0.4179], ["O", 0.1181, 0.8068, 0.2157], ["O", 0.2332, 0.8172, 0.7329], ["Zr", 0.1363, 0.0487, 0.3694], ["Al", 0.4961, 0.1901, 0.6273], ["O", 0.6266, 0.217, 0.581], ["Zr", 0.9432, 0.2941, 0.7258], ["O", 0.0717, 0.3461, 0.2591], ["O", 0.3891, 0.2612, 0.6113], ["O", 0.1816, 0.3205, 0.5739], ["Al", 0.5787, 0.6615, 0.5334], ["Al", 0.4621, 0.5752, 0.7147], ["O", 0.2739, 0.657, 0.5405], ["O", 0.6815, 0.6673, 0.7954], ["Al", 0.2637, 0.8624, 0.3391], ["O", 0.8434, 0.6237, 0.3701], ["O", 0.8338, 0.1321, 0.4635], ["Zr", 0.0299, 0.015, 0.7247], ["O", 0.4374, 0.0066, 0.6358], ["O", 0.0026, 0.9927, 0.2435], ["O", 0.0366, 0.4064, 0.3504], ["O", 0.5801, 0.3785, 0.3732], ["O", 0.9717, 0.8386, 0.7737], ["Al", 0.025, 0.9066, 0.5417], ["O", 0.0108, 0.1637, 0.754], ["O", 0.4131, 0.31, 0.502], ["O", 0.5361, 0.3938, 0.2641], ["Zr", 0.8491, 0.3082, 0.6054], ["Zr", 0.5887, 0.0183, 0.3002], ["O", 0.7281, 0.8856, 0.4332], ["Al", 0.3512, 0.3438, 0.5593], ["Zr", 0.9442, 0.5149, 0.3798], ["O", 0.4768, 0.9917, 0.5107], ["O", 0.4604, 0.7211, 0.7384], ["H", 0.0627, 0.2846, 0.2302], ["H", 0.0272, 0.7299, 0.2246], ["H", 0.6577, 0.952, 0.1978], ["H", 0.3063, 0.6006, 0.2743], ["H", 0.6706, 0.7422, 0.8096], ["H", 0.0378, 0.8427, 0.8012], ["H", 0.5196, 0.4961, 0.9228], ["H", 0.2426, 0.9935, 0.8585]]}, "structure_after_r2scan": {"lattice_angstrom": [[11.0, 0.0, 0.0], [-5.5, 9.526, 0.0], [0.0, 0.0, 25.093]], "sites_fractional": [["Mo", 0.1375, 0.6607, 0.0581], ["S", 0.8051, 0.3278, 0.9951], ["S", 0.8033, 0.3265, 0.12], ["Mo", 0.305, 0.994, 0.058], ["S", 0.971, 0.6606, 0.9956], ["S", 0.9693, 0.6586, 0.1197], ["Mo", 0.1376, 0.1607, 0.0583], ["S", 0.8042, 0.8262, 0.9958], ["S", 0.8042, 0.8275, 0.1206], ["Mo", 0.3038, 0.493, 0.0584], ["S", 0.9716, 0.1607, 0.9957], ["S", 0.9703, 0.1604, 0.1204], ["Mo", 0.4696, 0.8261, 0.0571], ["S", 0.1379, 0.4938, 0.996], ["S", 0.1369, 0.4936, 0.1205], ["Mo", 0.4706, 0.3267, 0.0583], ["S", 0.1375, 0.9938, 0.996], ["S", 0.138, 0.9939, 0.1198], ["Mo", 0.6377, 0.6603, 0.0583], ["S", 0.3037, 0.3266, 0.9962], ["S", 0.3043, 0.3266, 0.121], ["Mo", 0.8049, 0.9936, 0.0575], ["S", 0.4703, 0.6586, 0.9958], ["S", 0.4707, 0.661, 0.1203], ["Mo", 0.6374, 0.1615, 0.0568], ["S", 0.3031, 0.8269, 0.9954], ["S", 0.3049, 0.8271, 0.1202], ["Mo", 0.804, 0.4933, 0.0576], ["S", 0.47, 0.161, 0.9952], ["S", 0.4723, 0.1606, 0.12], ["Mo", 0.9707, 0.8266, 0.0582], ["S", 0.6374, 0.4934, 0.9961], ["S", 0.6378, 0.4935, 0.1205], ["Mo", 0.9707, 0.3269, 0.0579], ["S", 0.6376, 0.9934, 0.995], ["S", 0.6363, 0.9942, 0.1178], ["Al", 0.121, 0.6558, 0.702], ["Al", 0.4142, 0.2251, 0.278], ["O", 0.9643, 0.0207, 0.5682], ["O", 0.7949, 0.3386, 0.4161], ["O", 0.4104, 0.8472, 0.3169], ["O", 0.3524, 0.4705, 0.3962], ["O", 0.5942, 0.8744, 0.6444], ["O", 0.5259, 0.2584, 0.817], ["O", 0.3242, 0.1114, 0.2266], ["Zr", 0.3418, 0.073, 0.4749], ["O", 0.2679, 0.6892, 0.6568], ["O", 0.2251, 0.9254, 0.8322], ["O", 0.3325, 0.4609, 0.6696], ["Zr", 0.5646, 0.988, 0.5825], ["O", 0.5135, 0.2585, 0.6935], ["Zr", 0.696, 0.5312, 0.3089], ["O", 0.2743, 0.2321, 0.3156], ["O", 0.0505, 0.4881, 0.5995], ["O", 0.9003, 0.9242, 0.3535], ["Zr", 0.8215, 0.8974, 0.2746], ["Zr", 0.0656, 0.6253, 0.5337], ["O", 0.8251, 0.1499, 0.3053], ["Zr", 0.7924, 0.9547, 0.5127], ["O", 0.8901, 0.8454, 0.4942], ["O", 0.6164, 0.5975, 0.4739], ["O", 0.4144, 0.7478, 0.43], ["O", 0.6314, 0.6343, 0.6838], ["O", 0.4243, 0.426, 0.7563], ["O", 0.2485, 0.0919, 0.7425], ["O", 0.1859, 0.946, 0.3106], ["Zr", 0.6392, 0.2495, 0.7565], ["O", 0.5627, 0.8211, 0.5258], ["O", 0.8637, 0.4, 0.529], ["O", 0.9568, 0.2253, 0.6447], ["Al", 0.0566, 0.1686, 0.6081], ["O", 0.5162, 0.1578, 0.3157], ["O", 0.4836, 0.4826, 0.8828], ["O", 0.2989, 0.9547, 0.4031], ["Zr", 0.8257, 0.0641, 0.3848], ["O", 0.6602, 0.8904, 0.334], ["O", 0.961, 0.6524, 0.6922], ["O", 0.0515, 0.1805, 0.3772], ["Zr", 0.7308, 0.2347, 0.4867], ["O", 0.1405, 0.1325, 0.6602], ["O", 0.6688, 0.9427, 0.2361], ["Zr", 0.5544, 0.4495, 0.817], ["Al", 0.6124, 0.2345, 0.3816], ["O", 0.4826, 0.0277, 0.7518], ["O", 0.5511, 0.2147, 0.451], ["Zr", 0.2559, 0.5329, 0.606], ["O", 0.7816, 0.2987, 0.6808], ["O", 0.2314, 0.8156, 0.4892], ["O", 0.4324, 0.5298, 0.5662], ["O", 0.6268, 0.6421, 0.365], ["Al", 0.9306, 0.3318, 0.2962], ["Zr", 0.4309, 0.8562, 0.7009], ["O", 0.8027, 0.2423, 0.7823], ["Zr", 0.3362, 0.2729, 0.6938], ["O", 0.8576, 0.8713, 0.6861], ["Zr", 0.4772, 0.4079, 0.4325], ["Al", 0.7038, 0.7936, 0.6452], ["Al", 0.3912, 0.7995, 0.4932], ["O", 0.7709, 0.7051, 0.2634], ["O", 0.841, 0.4293, 0.3046], ["O", 0.7174, 0.4718, 0.7629], ["O", 0.7697, 0.1094, 0.5613], ["Zr", 0.4817, 0.7083, 0.3652], ["O", 0.0039, 0.613, 0.456], ["Zr", 0.8169, 0.7599, 0.4171], ["O", 0.3423, 0.5704, 0.306], ["O", 0.0808, 0.4925, 0.7284], ["Zr", 0.8141, 0.666, 0.7292], ["Zr", 0.2056, 0.3635, 0.3396], ["Al", 0.1398, 0.7865, 0.4292], ["O", 0.2002, 0.0346, 0.5291], ["Al", 0.3055, 0.9787, 0.7708], ["Al", 0.1586, 0.9741, 0.2412], ["O", 0.1434, 0.7033, 0.3678], ["O", 0.2927, 0.1846, 0.4198], ["O", 0.6449, 0.0877, 0.3805], ["O", 0.0196, 0.7526, 0.5669], ["O", 0.7202, 0.7649, 0.5781], ["O", 0.0435, 0.8743, 0.4187], ["O", 0.1193, 0.8126, 0.2136], ["O", 0.2371, 0.8187, 0.7339], ["Zr", 0.1398, 0.05, 0.3693], ["Al", 0.4995, 0.1912, 0.6289], ["O", 0.6295, 0.2172, 0.5827], ["Zr", 0.9463, 0.2953, 0.7269], ["O", 0.0795, 0.3456, 0.261], ["O", 0.392, 0.2619, 0.613], ["O", 0.1841, 0.32, 0.5752], ["Al", 0.5813, 0.6606, 0.5344], ["Al", 0.4655, 0.5761, 0.7157], ["O", 0.2791, 0.6591, 0.5422], ["O", 0.6842, 0.6679, 0.7972], ["Al", 0.2716, 0.865, 0.3407], ["O", 0.8517, 0.6275, 0.3704], ["O", 0.8385, 0.1333, 0.4642], ["Zr", 0.0326, 0.0146, 0.7258], ["O", 0.4418, 0.0082, 0.6371], ["O", 0.0106, 0.9997, 0.2465], ["O", 0.044, 0.4099, 0.3522], ["O", 0.5882, 0.3833, 0.3743], ["O", 0.9747, 0.8388, 0.7754], ["Al", 0.0277, 0.907, 0.543], ["O", 0.0139, 0.1643, 0.7539], ["O", 0.4152, 0.3065, 0.5039], ["O", 0.5435, 0.3977, 0.2655], ["Zr", 0.8514, 0.309, 0.6063], ["Zr", 0.5953, 0.0227, 0.3013], ["O", 0.7318, 0.8862, 0.434], ["Al", 0.3535, 0.343, 0.5607], ["Zr", 0.9513, 0.5183, 0.3809], ["O", 0.481, 0.9933, 0.5113], ["O", 0.4647, 0.7227, 0.739], ["H", 0.0713, 0.2801, 0.2338], ["H", 0.0251, 0.737, 0.2191], ["H", 0.6611, 0.9556, 0.1982], ["H", 0.3161, 0.6078, 0.2763], ["H", 0.6748, 0.7438, 0.8116], ["H", 0.0417, 0.8429, 0.8024], ["H", 0.4791, 0.5327, 0.9134], ["H", 0.2481, 0.9894, 0.8615]]}, "definitions": "The barrier for holes is the channel's valence edge less the insulator's, and that for electrons is the insulator's conduction edge less the channel's. By our own rule, the glass's valence edge passes over one filled level for every 20 anions, which in oxides usually puts it 0.2 to 0.7 eV under the highest, and with nitrogen can put it further. Its conduction edge passes over up to as many empty levels that are spread over fewer than ten atoms.", "run_times": ["r²SCAN and HSE06 on the channel in our DFT code, 2 runs (3 to 12 atoms): 8 to 30 s each on 16 vCPUs (AMD EPYC, Intel Xeon).", "melt, quench and vibrations of the glass with PET-MAD, 6 runs (112 atoms): 2,454 to 3,212 s each on 4 vCPUs (AMD EPYC).", "r²SCAN relaxation of the glass in our DFT code, 6 runs (112 atoms): 98 to 473 s each on 16 vCPUs (AMD EPYC, Intel Xeon).", "levels of the glass in our DFT code, once with HSE06 and twice with dielectric-dependent PBE0, 6 runs (112 atoms): 279 to 484 s each on 16 vCPUs (AMD EPYC, Intel Xeon).", "melt and quench of the film with PET-MAD, 16 runs (124 atoms): 737 to 2,290 s each on 4 vCPUs (AMD EPYC, Intel Xeon).", "relaxation of the sheet on the film with PET-MAD and D3, 16 runs (160 atoms): 459 to 663 s each on 4 vCPUs (AMD EPYC).", "r²SCAN+rVV10 relaxation of the stack in our DFT code, 16 runs (160 atoms): 52 to 189 s each on 16 vCPUs (AMD EPYC, Intel Xeon)."]}